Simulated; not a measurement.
{"formula": "CaCuP4O12", "space_group": "C2/c", "property": "surface energy and band edges", "of": {"face": "(1 1 0)", "terminations": ["Ca, with Cu at 0.36 Å and O at 1.02 Å beneath it as cut", "Ca, with O at 1.02 Å beneath it as cut"]}, "method": {"name": "r²SCAN on a slab", "program": "dft"}, "notes": ["The cut isn't flat, but goes round some atoms.", "The slab's two sides differ, so its energy and stress are their means, and any pair of numbers is in the order of the terminations.", "The slab is bare and stoichiometric. A learned potential (PET-OMat) chose its cut.", "The remaining notes are on the crystal's structure and ground state.", "r²SCAN can choose the wrong magnetic order, or give one to a crystal that really has none."], "caution": "Some of these results are doubtful; see the notes after them.", "structure": {"cell": {"a": 12.23, "b": 8.672, "c": 9.71, "beta": 117.7}, "sites": [["Ca", "4e", 0, 0.5538, 0.25], ["Cu", "4c", 0.25, 0.25, 0], ["P", "8f", 0.0063, 0.2182, 0.4704], ["P", "8f", 0.1917, -0.0027, 0.6909], ["O", "8f", 0.0436, 0.3594, 0.4194], ["O", "8f", 0.0488, 0.2327, 0.9206], ["O", "8f", 0.0872, 0.1201, 0.1791], ["O", "8f", 0.1235, 0.1056, 0.5427], ["O", "8f", 0.2146, 0.4074, 0.8391], ["O", "8f", 0.2417, 0.0825, 0.8388]], "relaxed_in": "r²SCAN", "starting_structure": "a calculated one from the Materials Project", "slab": {"atoms": 108, "thickness_A": 20.3, "surface_cell": {"a": 7.5, "b": 9.71, "gamma": 112.3}}}, "values": {"mean_surface_energy_J_per_m2": null, "ionisation_energy_eV": null, "electron_affinity_eV": null}, "ground_state": {"method": "r²SCAN", "program": "dft", "energy_above_hull_meV_per_atom": 12, "magnetic_order": "antiferromagnetic"}, "notes_on_the_results": {"notes": ["As cut, the slab has an electric field inside, from a polar cut or from charge that passes between its sides, and it wasn't relaxed. Another termination of this face needn't have one. Such a field tilts a slab's levels, and makes its energy depend on its thickness. So its figures are unreliable, and none is given as a value.", "The cut breaks 8.9 Ca–O (2.37 Å) and 4.5 Cu–O (1.97 to 2.22 Å) bonds per nm², for the two new faces together.", "The remaining notes are on the crystal's structure and ground state.", "Without a U, the gap in r²SCAN of a compound with moments on an open d shell can be several times too narrow."], "on_the_method": {"known_error": "None applies, since it gives no value."}}, "run_times": {"this_property": ["The learned potential PET-OMat, first guess at the structure, which DFT may not use (36 atoms): 14 s on 4 vCPUs (AMD EPYC).", "The learned potential PET-OMat, screening and relaxations of candidate slabs, 5 runs: from 2.9 min (at most 96 atoms, 1 face) to 19 min (at most 200 atoms, 10 faces) on 16 vCPUs (AMD EPYC), summing to 35 min.", "r²SCAN single point, 24 runs (spin-polarised): from 16 s (36 atoms, 36 k-points) to 19 min (108 atoms, 48 k-points, cell with vacuum) on 16 vCPUs (AMD EPYC), summing to 89 min.", "r²SCAN single point (180 atoms, 32 k-points, spin-polarised, cell with vacuum): 37 min on 32 vCPUs (Intel Xeon).", "r²SCAN relaxation in a fixed cell, 4 runs (spin-polarised, cell with vacuum): from 2.4 min (72 atoms, 9 k-points, 13 steps) to 3.4 min (108 atoms, 9 k-points, 8 steps) on 16 vCPUs (AMD EPYC), summing to 12 min.", "r²SCAN single point with band energies, 3 runs (spin-polarised): from 14 s (36 atoms, 18 k-points, bands at 1 k-point) to 5.3 min (108 atoms, 16 k-points, bands at 20 k-points, cell with vacuum) on 16 vCPUs (AMD EPYC), summing to 9.3 min.", "HSE06 single point with band energies (36 atoms, 18 k-points, bands at 4 k-points, spin-polarised): 93 s on 16 vCPUs (AMD EPYC).", "HSE06 single point, 2 runs (72 atoms, spin-polarised, cell with vacuum): 6.3 min (9 k-points) and 7.2 min (6 k-points) on 16 vCPUs (AMD EPYC).", "Together these used 62 vCPU-hours.", "These runs were for 6 cuts of its faces together."]}}